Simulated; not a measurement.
{"formula": "Zr3Ag", "space_group": "Pm-3n", "property": "optical response and colour of a metal", "method": {"name": "r²SCAN", "program": "dft", "known_error": "In our tests on 21 metals, its reflectance near 633 nm missed the measured one by 4 percentage points in the median, but by 19 to 28 in copper, TiN and AuAl₂, and in an earlier test by 38 in VN."}, "notes": ["The spectrum is that of independent particles, without local fields or spin–orbit coupling. The free electrons' damping isn't calculated, but taken as 0.1 eV. The transitions between bands are smeared by 0.1 eV, and their lifetimes, which would smooth peaks and dips, are left out.", "A reflectance is a flat surface's at normal incidence, and the colour is that of its mirror reflection in daylight. They and ε are means over polarisations. The film is free-standing and has that mean ε, and the sunlight is AM1.5G. The sphere is far smaller than the wavelength, and a value for a range is a mean over photon energy. The dip is the lowest clear local minimum from 390 to 750 nm, and its place is only rough.", "r²SCAN puts the filled d bands of Ag too high, so any transitions from them begin too low, in a true metal by some tenths of an eV.", "The lowest plasmon is taken as the first energy at which ε₁ rises through zero with an ε₂ under 2, or under 5 if that zero is sharp. The strongest peak of energy loss can lie far higher. Over 8 eV ε₁ often grazes zero, so the plasmon can be many eV wide, and another zero could have counted. Its energy hasn't been tested against measurement."], "values": {"unscreened_plasma_energy_of_free_electrons_eV": 3.97, "lowest_plasmon_eV": 15.45, "interband_onset_eV": null, "reflectance_percent": {"450 nm": 60, "550 nm": 68, "633 nm": 69, "650 nm": 70}, "permittivity_at_633_nm": {"ε1": -13, "ε2": 23}, "dip_in_reflectance": {"wavelength_nm": 460, "reflectance_percent": 60}, "interband_ε2": {"0.5 eV": 57, "0.75 eV": 48, "1 eV": 48, "1.25 eV": 42, "1.5 eV": 49, "2 eV": 22, "3 eV": 8.8, "5 eV": 7.8}, "plasmonic_quality_−ε1/ε2_at_633_nm": 0.59, "colour_CIELAB": {"L*": 85, "a*": 0, "b*": 5, "C*": 5}, "sunlight_absorbed_by_an_opaque_piece_percent": 33, "daylight_through_a_10_nm_film_percent": 21, "absorption_of_a_small_sphere_in_water_um2_per_um3": {"400 to 700 nm": 16, "700 to 1350 nm": 3.2}, "mean_interband_ε2_from_800_to_2500_nm": 48}, "structure": {"cell": {"a": 5.547}, "sites": [["Zr", "6c", 0.25, 0, 0.5], ["Ag", "2a", 0, 0, 0]], "relaxed_in": "r²SCAN", "starting_structure": "a calculated one from the Alexandria database"}, "ground_state": {"method": "r²SCAN", "program": "dft", "energy_above_hull_meV_per_atom": 65, "magnetic_order": "none"}, "notes_on_the_results": {"notes": ["The mean ε₁ first rises through zero at 1.26 eV, but with an ε₂ of 43 that is too damped to count as a plasmon. The lowest zero that is sharp, or has little loss, is the plasmon at 15.45 eV.", "Up to 8 eV, the mean ε₂ of the transitions between bands has a local peak of 9.3 at 5.8 eV. It is already over 1 at 0.3 eV, the lowest energy that is looked at, so no onset is given. A clear window, in which it stays under 1 just above the plasmon, is looked for only where the plasmon lies under 5 eV.", "Between 0.5 and 5 eV, a small sphere of it in water absorbs with its most prominent peak at 3.64 eV, where its cross-section for each volume is 65 μm² per μm³ and ε is −2.4 + 5.7i. The sphere's plasmon needs ε₁ near −3.5 and a small ε₂."]}, "run_times": {"this_property": ["r²SCAN single point with independent-particle optics (8 atoms, 500 k-points, 136 bands, k·p interpolation between the k-points): 72 s on 4 vCPUs (Intel Xeon)."]}}